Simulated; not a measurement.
{"film": "W", "face": "W(110)", "precursor": "W((CH3)3CN)2(N(CH3)2)2", "co_reactants": ["H2"], "about": "A calculated cycle of thermal atomic layer deposition (ALD), in growth on one face of the film itself, so it says nothing of nucleation on another material. Its values are calculated, and use a measurement only where they say so. The precursor and the process may never have been tried, and volatility wasn't calculated. * marks an adsorbed species, (g) a gas and (s) a solid. Formulas show which atoms are joined, and no multiple bonds.", "caveat": "In rev-vdW-DF2's tests of this slab with Cl, CO and an adatom, a finer k-mesh than the energies' moved an energy of adsorption by up to 0.04 eV (2.1%), a wider cell (where the site was the same) by 0.010 eV (0.5%), and more held layers by 0.02 eV (0.8%), where the percentages are of those energies' mean size.", "series": ["Thermal ALD on W(110) with H2, in which the metal's precursor changes", "Thermal ALD on W(110) from W((CH3)3CN)2(N(CH3)2)2, in which the co-reactant changes", "Thermal ALD from W((CH3)3CN)2(N(CH3)2)2 and H2, in which the film or its face changes"], "conditions": "W((CH3)3CN)2(N(CH3)2)2 at 10 Pa for 2 s, then H2 at 100 Pa for 10 s, each followed by 5 s in vacuum.", "method": {"slab": "The slab was cut from the crystal at rev-vdW-DF2's lattice (a = 3.172 Å), and is 6.7 Å thick, with its lowest 50% of atoms held.", "dft": "Plane-wave PAW DFT in our DFT code. Each adsorbed fragment and each step was calculated alone on a slab about 11 to 14 Å wide. Learned potentials proposed poses and paths, and rev-vdW-DF2 gave the structures and the adsorbates' harmonic vibrations. r²SCAN+rVV10, optB88-vdW and RPBE are single points on those. optB88-vdW is close kin to rev-vdW-DF2, so their agreement shows little. RPBE has no dispersion, and can leave a molecule unbound on those structures, which acts as a false barrier to its landing, so its kinetics means little for bulky precursors.", "network": "The steps were listed by rule: the loss of each ligand, the scissions of small fragments, chosen transfers of H and of ligands, and the ways to volatile products. A step outside that list may be faster. A metal complex or silane that any of our cycles doses is taken only in the pose in which it lands, even where a step makes it on the face. Some have a form that is lower by 0.2 to about 2 eV, so such a step can be far too slow. A larger ligand breaks down only by the one or two routes that a rough search with the learned potential PET-MAD found easiest, and takes H in one order. That choice matters: for one Ru precursor, adding other cycles' carbon fragments cut the growth 7 to 600 times, and the precursor's own deposition thousands of times.", "rates": "Harmonic transition-state theory, on the adsorbates' own modes less a saddle's lowest, with those under 50 cm⁻¹ raised to that, and ideal gases with their full entropy. There's no tunnelling, and equivalent paths count once. Diffusion and a molecule's landing in its adsorbed state are assumed to have no barrier. An atom joins or leaves a solid, with no barrier, as a bare adatom. On a flat face a lone one usually lies well above the solid, so the last ligand may leave more easily at a real step or island. A metal atom can also do so with one of the face's O, as at a kink, and in a further run with one halogen. Either can give etching, which may or may not be real. Where DFT's layers of a compound film's own elements, or of Al or Zn, gather into islands, atoms also pass straight between those and the solids, which can speed etching as well as growth, though a step's values are a lone adatom's. Other atoms first have to leave theirs.", "simulation": "Our own mean-field rate equations, with 15 sites a nm² and nothing fitted to measurements, ran from the clean face for up to 100 cycles. Residues can go on building up for thousands, so even a growth that isn't marked as still changing may later fall, or stop. By-products never return, one with a metal, Si or B but no C or H leaves no faster than its vapour pressure in that functional allows (where it isn't also a reactant, and the calculated solids and 100 Pa of O2 can make it up; RPBE's is often many powers of ten above the others', and can give false etching), and the face keeps its structure. In a cycle, residues stay on top and block the face, and a solid that their chemical potentials favour is only noted. The precursor was also run by itself, on the steps that all its cycles on this face share, and once more with its metal's carbides, nitrides, oxides and phosphides free to grow and one atomic layer of the film within reach. Any carbon of its own can also become graphite, with no barrier, in a third such run, and in no other. In those three its own O, and its N except on a nitride, are crowded as its other fragments are. No other solid has a surface of its own, so the model can miss the growth of an oxide that ends a real window. The cycles ended sooner only where they repeated exactly, or were very slow to integrate. Any others are marked as still changing if their deposit varied by over 5% plus 0.005 atoms a nm² in the last 30, unless they swing. A swing's mean can depend on the time steps. Bare foreign adatoms that are under 1e-20 a site name no solid, unless the face also holds islands of them, or bare carbon chains.", "crowding": "A fragment's binding weakens as in DFT's layers of it, or of one with the same two or more atoms other than H, and steeply beyond the densest, which a small cell can make too sharp for a large ligand. Any other, and NH3, is raised by the layer's spreading pressure times its van der Waals footprint, and if it's volatile by at most its binding. Any attraction in DFT's layers is left out, unless single atoms gather into islands. A gas with a calculated vapour pressure counts as volatile above 1e-4 Pa, a sharp switch that can itself start or stop the growth. Only this cycle's own layers lend their curves, so another cycle on this face may crowd the same fragment differently. A molecule that may lie on top of the layer takes almost no room, so one that evaporates slowly can pile up past a layer. A metal complex's saddle is raised as its reactants are, and any other by the mean of its two sides. There are no hydrogen bonds between unlike species, so NH3 and H2O are hindered too much. In 5678 of our rev-vdW-DF2 calculations of a fragment or a saddle in a layer of another, made after this rule was chosen, the mean rise was 0.52 eV, and 0.80 eV by this rule, whose mean error was 0.50 eV (77% of the rises' mean size). 40% of those layers were of O, CO, Cl or F, and 75% on pure metals. A full layer can jam, since a step's products need their whole size in it, which can give a false lack of growth. Growth can be very sensitive to those sizes: making one residue 7% smaller cut one cycle's a hundredfold, and giving fragments that differ only in H their own sizes, in place of one, moved some onsets by over 200 K, in several functionals alike. The model also assumes that H crowds only H, that bare metal atoms crowd only each other, that a co-reactant's own O, N, halogen, Si, B, Al or Zn species crowd only each other (but for O beside a halide or oxide precursor), and that all the rest crowd each other. In DFT's layers those groups do crowd each other. The assumption stands in for a real layer's defects and for reactions on top of it, so the groups' amounts can add up to more than a real face holds. One further run has a single group. Where a layer was calculated in two cells, and its lone fragment binds more strongly in the wider one than in the narrower, that gain is left out, as is any smaller repulsion."}, "checks_against_measurements": ["This model missed our pass mark against published processes (70% of each outcome right, and temperatures within 50 K, better than guessing their median and 75% in order). So did an earlier version, whose cases guided its changes. It ran at its own doses, on flat faces, and is fitted to no case, but wasn't built blind to any. Growth counted, self-limited or not, at any temperature that the paper tried, unless one foreign solid stayed favoured. The figures are rev-vdW-DF2's. Its new cases are too few for a pass. Of 6 processes that grew the metal, it grew it in 3, but all of those are just old cases with one more dose. In 6 that grew an oxide or a nitride, it grew no metal, but nothing else either. For 7 precursors, its temperatures of decomposition were a mean 219 K from the published ones (42% of the absolute temperature; +162 K with its sign), or 120 K (23%; +40 K) if their carbon can become graphite, against 85 K for guessing their median. Many of the published ones are only upper bounds, and one is disputed. On the old cases, which are no test of the changes, it grew the metal in 19 of the 24 that did (RPBE in 4, and rev-vdW-DF2 in 2 if every adsorbate crowds every other), and wrongly in 3 of the 11 that didn't. It was off by 78 K (16%; +58 K) in 18 lowest reported temperatures of growth, against 47 K for guessing, and by 267 K (50%; +255 K) in 8 of decomposition, or 126 K (24%; +37 K) with graphite, against 86 K. Temperatures outside 50 to 650 °C count as those ends, and without graphite 9 of the 15 precursors didn't decompose below 650 °C. Most of the processes that grew the metal burn the ligands of Ru, Rh or Ir, and none confirms the model's growth from a chloride, or of a silicide or an aluminide.", "The model also missed our pass mark on published processes for Co, Cu, Ni, Pt, W and four nitrides, with no silicide or aluminide among them. They were listed beforehand, but the model was then changed after runs on closely related cycles, and a few weren't calculated. In rev-vdW-DF2 it grew the metal in 13 of 15 that did (7 if every adsorbate crowds every other, and 4 in RPBE), though two of those were only a Cu precursor's own decomposition. The count stayed at 13 until more of nitrogen's steps were added, which made it 14, but that came after these results had been seen, so the gain is no test. It grew the metal in just 2 of 12 more that had been set aside as poorer tests. It grew a conducting nitride in 2 of 10 that did, and only from 450 °C. Of 28 that gave an oxide, another nitride or nothing, it wrongly grew the conductor in 11 (4 with that crowding), and nothing in 14. With O₂ or O₃ as the only co-reactant, all 12 processes of Co, Cu, Ni and W really gave oxides, but it gave the metal in 7. It was off by a mean 122 K (23% of the absolute temperature; +89 K with its sign) in 11 lowest reported temperatures of growth, most of all on the nitrides, against 79 K for guessing their median. In 11 temperatures of decomposition, many only bounds and none on Cu or Ni, it was off by 264 K (51%; +264 K), or 135 K (26%; +84 K) with graphite, against 66 K. Those figures count as 650 °C the 2 that didn't grow below that, and the 7 that didn't decompose (1 with graphite).", "Against the tabulated enthalpies of 26 whole reactions of 12 precursors (halides, carbonyls and RuO₄), for each molecule of precursor, the mean absolute error was 1.57 eV (47% of the mean size) in rev-vdW-DF2, 1.59 (47%) in r²SCAN+rVV10, 1.94 (57%) in optB88-vdW and 1.76 (52%) in RPBE. Every one was too far uphill in every method, so the methods' spread doesn't show this error. VASP repeated three of them in all but RPBE, and was a further 0.05 to 0.36 eV uphill (2% to 13% of the error). In rev-vdW-DF2, 93 differences between them of over 0.3 eV (5.1 on average) were 15% off, and 95% had the right sign. So rev-vdW-DF2 missed our pass mark (0.5 eV and 15%). For 3 that burn two precursors' ligands, the mean absolute error was 5.53 eV (8.9% of the mean size) in rev-vdW-DF2, 4.46 (7.1%) in r²SCAN+rVV10, 5.67 (9.1%) in optB88-vdW and 4.88 (7.8%) in RPBE. So rev-vdW-DF2 missed our pass mark (the same).", "Against 15 barriers of small molecules on Ru, Rh, Ir and NiAl, derived from measurements (three are those of functionals that match molecular beams, one of them RPBE), the mean absolute error was 0.41 eV (46% of the mean size) in rev-vdW-DF2, 0.50 (55%) in r²SCAN+rVV10, 0.35 (39%) in optB88-vdW and 0.16 (18%) in RPBE. On average rev-vdW-DF2 put the 7 from the gas 0.56 eV (77%) too low, the 5 splittings on the surface 0.29 eV (31%) too low and the 3 recombinations 0.28 eV (22%) too high. In rev-vdW-DF2, 29 differences between them of over 0.2 eV (0.87 on average) were 58% off, and 86% had the right sign. So rev-vdW-DF2 missed our pass mark (0.2 eV and 25%, with differences under 50% off and 85% right in sign). RPBE met it. Trends between faces are barely tested. No measured case had a halogen, a precursor or a large ligand, or was on Mo or a silicide.", "Against 9 binding energies of H, O and small molecules on Ru, Rh and Ir, derived from measurements, the mean absolute error was 0.33 eV (29% of the mean size) in rev-vdW-DF2, 0.49 (43%) in r²SCAN+rVV10, 0.33 (29%) in optB88-vdW and 0.29 (25%) in RPBE. In rev-vdW-DF2, all of them were too strong. RPBE's error is mostly that of NH₃ and two alkanes, which it binds too weakly or not at all. In rev-vdW-DF2, 7 differences between them of over 0.2 eV (0.61 on average) were 25% off, and 100% had the right sign. So rev-vdW-DF2 missed our pass mark (0.2 eV and 25%, with differences under 50% off and 85% right in sign). Trends between faces are barely tested. No measured case had a halogen, a precursor or a large ligand, or was on Mo or a compound."], "this_network": {"fragments": 75, "steps": {"with a saddle": 109, "with no saddle on their lowest proposed path": 3, "with an estimated top": 2}, "layers": 13}, "how_steps_are_given": "Each functional's list is the reaction energy and the barrier (electronic, in eV), and log10 of the rate constant per second at 200, 300 and 400 °C. All are for the bare face, and count from reactants that lie apart, so crowding changes them. A rate is the constant times each reactant's coverage, and a landing's is for one site at its dose's pressure. The bonds and the prefactor are rev-vdW-DF2's, and the prefactor goes with the electronic barrier at 300 °C. The lists of fastest steps rank only scissions, chosen transfers and desorption, and not additions or most other reverse steps, which may be faster.", "cycle": {"simulation": "rev-vdW-DF2's at 400 °C", "outcome": "no growth of W, with solid WC favoured", "route": "A closed route for one unit of film, which doesn't run at any useful rate. It's pieced together from the commonest steps in any of that simulation's cycles, with a preference for taking up a co-reactant and for ordinary by-products.", "net": {"reaction": "W((CH3)3CN)2(N(CH3)2)2(g) + 9 H2(g) → W(s) + 2 N2(g) + 12 CH4(g)", "electronic energy, and free energy at 200, 300 and 400 °C with each gas at 1 bar, in eV": {"rev-vdW-DF2": [-6.73, -9.29, -9.96, -10.6], "r²SCAN+rVV10": [-7.63, -10.18, -10.86, -11.5], "optB88-vdW": [-6.59, -9.14, -9.82, -10.46], "RPBE": [-9.39, -11.94, -12.62, -13.26]}, "agreement": "The functionals agree on the sign at 300 °C, where they differ by up to 2.80 eV, or 26% of its mean size.", "by_other_methods": {"about": "Enthalpy at 298 K, partly from measurement. The gases and the solid's free atoms are in each method, in Gaussians, with rev-vdW-DF2's vibrations. The atoms condense by their elements' measured enthalpies of sublimation (CRC Handbook, 2000), and a compound forms from its elements in rev-vdW-DF2. It has no spin–orbit coupling, whose lowering of a heavy atom would put deposition further downhill. No rate or simulation uses it. Against the tabulated enthalpies of 12 reductions of gaseous halides and oxides by H₂, the mean absolute error was 0.46 eV (20% of the mean size) in ωB97M-V, 0.55 (23%) in ωB97M(2) and 0.35 (15%) in CCSD(T). So ωB97M-V missed our pass mark (0.5 eV and 15%). On the 26 reactions by which the slabs' methods were checked, the mean absolute error was 0.72 eV (21% of the mean size) in ωB97M-V, 0.85 (25%) in ωB97M(2) and 0.32 (9.4%) in CCSD(T). On the 3 that burn ligands, the mean absolute error was 1.68 eV (2.7% of the mean size) in ωB97M-V, 1.68 (2.7%) in ωB97M(2) and 0.32 (2.1%) in CCSD(T) (on the 1 that gave a value). No scored case had Rh or Ir.", "enthalpy_at_25_°C_eV": {"ωB97M-V": -7.99, "ωB97M(2)": -7.19}}}, "doses": [{"dose": "W((CH3)3CN)2(N(CH3)2)2", "sum": "W((CH3)3CN)2(N(CH3)2)2(g) → W(s) + 15 H2(g) + 2 N2(g) + 6 C2*", "steps": [{"step": "W((CH3)3CN)2(N(CH3)2)2(g) → W((CH3)3CN)2(N(CH3)2)2*", "rev-vdW-DF2": [-4.58, 0.0, 3.6, 3.6, 3.5], "r²SCAN+rVV10": [-5.2, 0.0, 3.6, 3.6, 3.5], "optB88-vdW": [-4.61, 0.0, 3.6, 3.6, 3.5], "RPBE": [-0.61, 0.0, -0.2, -1.4, -2.1]}, {"step": "W((CH3)3CN)2(N(CH3)2)2* → W((CH3)3CN)2(N(CH3)2)* + N(CH3)2*", "rev-vdW-DF2": [-0.97, 0.19, 12.0, 12.3, 12.5], "r²SCAN+rVV10": [-1.11, 0.18, 12.1, 12.4, 12.6], "optB88-vdW": [-0.86, 0.2, 11.9, 12.2, 12.5], "RPBE": [-1.41, 0.0, 13.0, 13.1, 13.1], "bonds_at_the_saddle": "W–N 3.57 Å", "log10_prefactor": 14.0}, {"step": "W((CH3)3CN)2(N(CH3)2)* → W((CH3)3CN)2* + N(CH3)2*", "rev-vdW-DF2": [-0.44, 0.96, 2.8, 4.5, 5.7], "r²SCAN+rVV10": [-0.4, 1.01, 2.3, 4.1, 5.3], "optB88-vdW": [-0.46, 1.0, 2.4, 4.1, 5.4], "RPBE": [-0.55, 1.39, -1.8, 0.7, 2.5], "bonds_at_the_saddle": "W–N 2.59 Å", "log10_prefactor": 12.9}, {"step": "W((CH3)3CN)2* → W(CH3C(CH2)(CH3)N)((CH3)3CN)* + H*", "rev-vdW-DF2": [-0.76, 0.68, 6.2, 7.1, 7.8], "r²SCAN+rVV10": [-1.08, 0.5, 8.2, 8.8, 9.2], "optB88-vdW": [-0.46, 0.98, 3.1, 4.5, 5.6], "RPBE": [0.06, 1.5, -2.4, 0.0, 1.7], "bonds_at_the_saddle": "C–H 1.41 Å", "log10_prefactor": 13.2}, {"step": "W(CH3C(CH2)(CH3)N)((CH3)3CN)* → W((CH3)3CN)* + CH3C(CH2)(CH3)N*", "rev-vdW-DF2": [-0.15, 0.86, 5.2, 6.9, 8.0], "r²SCAN+rVV10": [-0.23, 1.01, 3.6, 5.5, 6.9], "optB88-vdW": [-0.17, 0.74, 6.5, 7.9, 8.9], "RPBE": [-0.37, 0.4, 10.2, 10.9, 11.5], "bonds_at_the_saddle": "W–C 3.19 Å", "log10_prefactor": 14.5}, {"step": "W((CH3)3CN)* → W(CH3C(CH2)(CH3)N)* + H*", "rev-vdW-DF2": [-0.2, 0.68, 6.5, 7.6, 8.3], "r²SCAN+rVV10": [-0.3, 0.7, 6.3, 7.4, 8.2], "optB88-vdW": [-0.15, 0.75, 5.8, 7.0, 7.8], "RPBE": [-0.17, 0.72, 6.1, 7.2, 8.0], "bonds_at_the_saddle": "C–H 1.49 Å", "log10_prefactor": 13.5}, {"step": "W(CH3C(CH2)(CH3)N)* → W* + CH3C(CH2)(CH3)N*", "rev-vdW-DF2": [-0.29, 0.15, 11.0, 11.3, 11.5], "r²SCAN+rVV10": [-0.36, 0.14, 11.1, 11.4, 11.6], "optB88-vdW": [-0.22, 0.16, 10.8, 11.1, 11.4], "RPBE": [-0.25, 0.21, 10.4, 10.8, 11.0], "bonds_at_the_saddle": "W–C 2.58 Å", "log10_prefactor": 12.6}, {"step": "CH3C(CH2)(CH3)N* → CH3C(CH3)N* + CH2*", "times": "2", "rev-vdW-DF2": [-0.38, 0.55, 8.2, 9.2, 9.8], "r²SCAN+rVV10": [-0.45, 0.53, 8.4, 9.3, 9.9], "optB88-vdW": [-0.34, 0.59, 7.8, 8.8, 9.5], "RPBE": [-0.37, 0.59, 7.7, 8.7, 9.5], "bonds_at_the_saddle": "C–C 2.09 Å", "log10_prefactor": 14.0}, {"step": "CH3C(CH3)N* → CH3C(CH2)N* + H*", "times": "2", "rev-vdW-DF2": [-0.7, 0.57, 8.0, 8.9, 9.5], "r²SCAN+rVV10": [-0.9, 0.59, 7.8, 8.7, 9.3], "optB88-vdW": [-0.58, 0.65, 7.2, 8.2, 8.9], "RPBE": [-0.59, 0.64, 7.3, 8.3, 9.0], "bonds_at_the_saddle": "C–H 1.54 Å", "log10_prefactor": 13.9}, {"step": "CH3C(CH2)N* → CH3C(CH)N* + H*", "times": "2", "rev-vdW-DF2": [-0.54, 0.35, 10.4, 10.9, 11.2], "r²SCAN+rVV10": [-0.64, 0.35, 10.4, 10.9, 11.3], "optB88-vdW": [-0.54, 0.39, 10.0, 10.6, 11.0], "RPBE": [-0.55, 0.37, 10.2, 10.7, 11.1], "bonds_at_the_saddle": "C–H 1.53 Å", "log10_prefactor": 14.0}, {"step": "CH3C(CH)N* → CH3CN* + CH*", "times": "2", "rev-vdW-DF2": [-0.93, 0.64, 7.1, 8.2, 8.9], "r²SCAN+rVV10": [-1.23, 0.55, 8.1, 9.0, 9.6], "optB88-vdW": [-0.84, 0.73, 6.1, 7.3, 8.2], "RPBE": [-0.96, 0.71, 6.3, 7.6, 8.4], "bonds_at_the_saddle": "C–C 1.91 Å", "log10_prefactor": 13.8}, {"step": "N(CH3)2* → CH3NCH2* + H*", "times": "2", "rev-vdW-DF2": [-0.93, 0.49, 8.7, 9.4, 9.9], "r²SCAN+rVV10": [-1.16, 0.49, 8.6, 9.3, 9.8], "optB88-vdW": [-0.8, 0.57, 7.8, 8.7, 9.3], "RPBE": [-0.86, 0.54, 8.1, 8.9, 9.5], "bonds_at_the_saddle": "C–H 1.47 Å", "log10_prefactor": 13.7}, {"step": "CH3NCH2* → CH3NCH* + H*", "times": "2", "rev-vdW-DF2": [-0.7, 0.27, 11.2, 11.6, 11.9], "r²SCAN+rVV10": [-0.89, 0.28, 11.1, 11.5, 11.8], "optB88-vdW": [-0.64, 0.3, 11.0, 11.4, 11.7], "RPBE": [-0.67, 0.29, 11.0, 11.4, 11.7], "bonds_at_the_saddle": "C–H 1.63 Å", "log10_prefactor": 14.0}, {"step": "CH3NCH* → CH3N* + CH*", "times": "2", "rev-vdW-DF2": [-1.26, 0.59, 7.2, 8.2, 8.9], "r²SCAN+rVV10": [-1.36, 0.69, 6.2, 7.4, 8.2], "optB88-vdW": [-1.29, 0.53, 7.8, 8.7, 9.4], "RPBE": [-1.3, 0.57, 7.4, 8.4, 9.1], "bonds_at_the_saddle": "C–N 2.00 Å", "log10_prefactor": 13.4}, {"step": "CH3CN* → CH2CN* + H*", "times": "2", "rev-vdW-DF2": [0.31, 0.92, 4.6, 6.1, 7.1], "r²SCAN+rVV10": [0.25, 0.96, 4.1, 5.7, 6.8], "optB88-vdW": [0.38, 1.0, 3.7, 5.4, 6.5], "RPBE": [0.41, 1.05, 3.2, 4.9, 6.1], "bonds_at_the_saddle": "C–H 1.59 Å", "log10_prefactor": 14.1}, {"step": "CH2CN* → CHCN* + H*", "times": "2", "rev-vdW-DF2": [-0.27, 0.78, 6.0, 7.2, 8.1], "r²SCAN+rVV10": [-0.45, 0.71, 6.8, 7.9, 8.6], "optB88-vdW": [-0.16, 0.89, 4.8, 6.2, 7.2], "RPBE": [-0.13, 0.92, 4.5, 6.0, 7.0], "bonds_at_the_saddle": "C–H 1.43 Å", "log10_prefactor": 14.1}, {"step": "CHCN* → CN* + CH*", "times": "2", "rev-vdW-DF2": [-1.27, 0.35, 9.8, 10.4, 10.8], "r²SCAN+rVV10": [-1.48, 0.36, 9.7, 10.3, 10.8], "optB88-vdW": [-1.31, 0.33, 10.0, 10.6, 11.0], "RPBE": [-1.34, 0.35, 9.8, 10.4, 10.8], "bonds_at_the_saddle": "C–C 1.94 Å", "log10_prefactor": 13.5}, {"step": "CH3N* → CH2N* + H*", "times": "2", "rev-vdW-DF2": [-0.19, 0.52, 8.1, 8.8, 9.3], "r²SCAN+rVV10": [-0.3, 0.49, 8.4, 9.1, 9.6], "optB88-vdW": [-0.13, 0.6, 7.2, 8.1, 8.7], "RPBE": [-0.11, 0.62, 7.0, 7.9, 8.6], "bonds_at_the_saddle": "C–H 1.56 Å", "log10_prefactor": 13.4}, {"step": "CH2N* → HCN* + H*", "times": "2", "rev-vdW-DF2": [-0.84, 0.38, 10.5, 10.9, 11.3], "r²SCAN+rVV10": [-1.12, 0.27, 11.6, 11.9, 12.1], "optB88-vdW": [-0.72, 0.49, 9.3, 10.0, 10.5], "RPBE": [-0.79, 0.45, 9.7, 10.3, 10.7], "bonds_at_the_saddle": "C–H 1.45 Å", "log10_prefactor": 14.3}, {"step": "HCN* → CN* + H*", "times": "2", "rev-vdW-DF2": [-0.06, 1.19, 2.1, 4.1, 5.5], "r²SCAN+rVV10": [-0.16, 1.24, 1.5, 3.6, 5.1], "optB88-vdW": [-0.03, 1.22, 1.8, 3.8, 5.3], "RPBE": [-0.04, 1.24, 1.5, 3.6, 5.1], "bonds_at_the_saddle": "C–H 1.61 Å", "log10_prefactor": 14.5}, {"step": "CN* → C* + N*", "times": "4", "rev-vdW-DF2": [-0.63, 1.5, -2.3, 0.4, 2.3], "r²SCAN+rVV10": [-0.75, 1.57, -3.1, -0.3, 1.8], "optB88-vdW": [-0.63, 1.48, -2.1, 0.6, 2.5], "RPBE": [-0.54, 1.49, -2.2, 0.5, 2.4], "bonds_at_the_saddle": "C–N 1.85 Å", "log10_prefactor": 13.6}, {"step": "CH2* → CH* + H*", "times": "2", "rev-vdW-DF2": [-0.88, 0.18, 11.9, 12.1, 12.2], "r²SCAN+rVV10": [-1.08, 0.09, 12.8, 12.9, 12.9], "optB88-vdW": [-0.86, 0.22, 11.4, 11.7, 11.9], "RPBE": [-0.92, 0.15, 12.2, 12.3, 12.5], "bonds_at_the_saddle": "C–H 1.46 Å", "log10_prefactor": 13.7}, {"step": "CH* → C* + H*", "times": "8", "rev-vdW-DF2": [0.11, 1.28, 0.6, 2.8, 4.4], "r²SCAN+rVV10": [0.01, 1.27, 0.7, 2.9, 4.4], "optB88-vdW": [0.17, 1.33, 0.1, 2.3, 4.0], "RPBE": [0.25, 1.32, 0.2, 2.5, 4.1], "bonds_at_the_saddle": "C–H 1.58 Å", "log10_prefactor": 14.1}, {"step": "2 C* → C2*", "times": "6", "rev-vdW-DF2": [-0.17, 1.71, -4.8, -1.7, 0.5], "r²SCAN+rVV10": [-0.07, 1.87, -6.5, -3.1, -0.7], "optB88-vdW": [-0.24, 1.65, -4.1, -1.1, 1.0], "RPBE": [-0.37, 1.5, -2.5, 0.2, 2.2], "bonds_at_the_saddle": "C–C 2.04 Å", "log10_prefactor": 13.4}, {"step": "2 H* → H2*", "times": "15", "rev-vdW-DF2": [1.03, 1.07, 2.5, 4.6, 6.0], "r²SCAN+rVV10": [1.21, 1.23, 0.6, 3.0, 4.8], "optB88-vdW": [1.0, 1.05, 2.8, 4.7, 6.1], "RPBE": [1.01, 1.06, 2.7, 4.7, 6.1], "bonds_at_the_saddle": "H–H 1.05 Å", "log10_prefactor": 14.0}, {"step": "H2* → H2(g)", "times": "15", "rev-vdW-DF2": [0.43, 0.43, 10.3, 11.0, 11.5], "r²SCAN+rVV10": [0.58, 0.58, 8.8, 9.7, 10.4], "optB88-vdW": [0.37, 0.37, 11.0, 11.5, 11.9], "RPBE": [0.25, 0.25, 12.2, 12.6, 12.8], "log10_prefactor": 14.8}, {"step": "2 N* → N2*", "times": "2", "rev-vdW-DF2": [2.17, 2.52, -13.3, -8.6, -5.3], "r²SCAN+rVV10": [2.31, 2.74, -15.6, -10.6, -7.0], "optB88-vdW": [2.24, 2.54, -13.4, -8.8, -5.5], "RPBE": [2.15, 2.49, -12.9, -8.3, -5.1], "bonds_at_the_saddle": "N–N 1.79 Å", "log10_prefactor": 13.5}, {"step": "N2* → N2(g)", "times": "2", "rev-vdW-DF2": [1.7, 1.7, -1.6, 1.5, 3.6], "r²SCAN+rVV10": [2.02, 2.02, -5.1, -1.4, 1.2], "optB88-vdW": [1.55, 1.55, 0.0, 2.8, 4.8], "RPBE": [0.9, 0.9, 6.9, 8.5, 9.7], "log10_prefactor": 16.4}, {"step": "W* → W(s)", "reaction_energy_eV": {"rev-vdW-DF2": -1.3, "r²SCAN+rVV10": -1.36, "optB88-vdW": -1.22, "RPBE": -1.2}}]}, {"dose": "H2", "sum": "24 H2(g) + 6 C2* → 12 CH4(g)", "steps": [{"step": "H2(g) → H2*", "times": "24", "rev-vdW-DF2": [-0.43, 0.0, 5.8, 5.7, 5.7], "r²SCAN+rVV10": [-0.58, 0.0, 5.8, 5.7, 5.7], "optB88-vdW": [-0.37, 0.0, 5.8, 5.7, 5.7], "RPBE": [-0.25, 0.0, 5.8, 5.7, 5.7]}, {"step": "H2* → 2 H*", "times": "24", "rev-vdW-DF2": [-1.03, 0.04, 13.0, 13.1, 13.0], "r²SCAN+rVV10": [-1.21, 0.02, 13.0, 13.1, 13.1], "optB88-vdW": [-1.0, 0.06, 12.9, 12.9, 12.9], "RPBE": [-1.01, 0.05, 13.0, 13.0, 13.0], "bonds_at_the_saddle": "H–H 1.05 Å", "log10_prefactor": 13.4}, {"step": "C2* + H* → CHC*", "times": "6", "rev-vdW-DF2": [0.15, 1.16, 1.2, 3.4, 4.9], "r²SCAN+rVV10": [0.28, 1.31, -0.4, 2.0, 3.7], "optB88-vdW": [0.13, 1.17, 1.1, 3.3, 4.8], "RPBE": [0.12, 1.2, 0.8, 3.0, 4.6], "bonds_at_the_saddle": "C–H 1.61 Å", "log10_prefactor": 13.6}, {"step": "CHC* + H* → C2H2*", "times": "6", "rev-vdW-DF2": [0.01, 1.15, 1.4, 3.6, 5.1], "r²SCAN+rVV10": [0.11, 1.32, -0.4, 2.1, 3.8], "optB88-vdW": [-0.02, 1.16, 1.4, 3.5, 5.0], "RPBE": [-0.02, 1.19, 1.0, 3.2, 4.8], "bonds_at_the_saddle": "C–H 1.66 Å", "log10_prefactor": 13.7}, {"step": "C2H2* → 2 CH*", "times": "6", "rev-vdW-DF2": [-0.2, 1.08, 2.3, 4.3, 5.6], "r²SCAN+rVV10": [-0.34, 1.09, 2.2, 4.2, 5.5], "optB88-vdW": [-0.21, 1.08, 2.4, 4.3, 5.7], "RPBE": [-0.24, 1.09, 2.2, 4.2, 5.6], "bonds_at_the_saddle": "C–C 1.97 Å", "log10_prefactor": 13.8}, {"step": "CH* + H* → CH2*", "times": "12", "rev-vdW-DF2": [0.88, 1.07, 1.9, 3.9, 5.3], "r²SCAN+rVV10": [1.08, 1.17, 0.8, 3.0, 4.5], "optB88-vdW": [0.86, 1.09, 1.7, 3.7, 5.1], "RPBE": [0.92, 1.08, 1.8, 3.8, 5.2], "bonds_at_the_saddle": "C–H 1.46 Å", "log10_prefactor": 13.2}, {"step": "CH2* + H* → CH3*", "times": "12", "rev-vdW-DF2": [0.43, 1.01, 2.6, 4.5, 5.9], "r²SCAN+rVV10": [0.52, 1.14, 1.2, 3.4, 4.9], "optB88-vdW": [0.39, 1.0, 2.7, 4.6, 6.0], "RPBE": [0.39, 1.01, 2.6, 4.5, 5.9], "bonds_at_the_saddle": "C–H 1.69 Å", "log10_prefactor": 13.4}, {"step": "CH3* + H* → CH4*", "times": "12", "rev-vdW-DF2": [0.86, 1.56, -2.5, 0.6, 2.7], "r²SCAN+rVV10": [1.15, 1.82, -5.2, -1.7, 0.7], "optB88-vdW": [0.69, 1.47, -1.5, 1.3, 3.3], "RPBE": [0.42, 1.4, -0.8, 2.0, 3.9], "bonds_at_the_saddle": "C–H 1.50 Å", "log10_prefactor": 14.3}, {"step": "CH4* → CH4(g)", "times": "12", "rev-vdW-DF2": [0.12, 0.12, 11.3, 11.3, 11.3], "r²SCAN+rVV10": [0.15, 0.15, 11.0, 11.0, 11.1], "optB88-vdW": [0.15, 0.15, 10.9, 11.0, 11.0], "RPBE": [-0.07, 0.0, 13.0, 13.0, 12.7], "log10_prefactor": 12.4}]}]}, "competing_reactions": {"fastest_steps_of_each_reactant_and_ligand": {"W((CH3)3CN)2(N(CH3)2)2*": [{"step": "W((CH3)3CN)2(N(CH3)2)2* → W((CH3)3CN)2(N(CH3)2)* + N(CH3)2*", "values": "as above"}, {"step": "W((CH3)3CN)2(N(CH3)2)2* → W(CH3C(CH2)(CH3)N)((CH3)3CN)(N(CH3)2)2* + H*", "rev-vdW-DF2": [-0.68, 0.55, 8.5, 9.3, 9.8], "r²SCAN+rVV10": [-0.81, 0.58, 8.1, 9.0, 9.6], "optB88-vdW": [-0.56, 0.64, 7.5, 8.5, 9.2], "RPBE": [-0.55, 0.68, 7.1, 8.2, 8.9], "bonds_at_the_saddle": "C–H 1.51 Å", "log10_prefactor": 14.1}, {"step": "W((CH3)3CN)2(N(CH3)2)2* → W((CH3)3CN)2(CH3NCH2)(N(CH3)2)* + H*", "rev-vdW-DF2": [-1.07, 0.54, 8.3, 9.1, 9.7], "r²SCAN+rVV10": [-1.29, 0.51, 8.5, 9.3, 9.8], "optB88-vdW": [-0.92, 0.7, 6.6, 7.7, 8.5], "RPBE": [-1.03, 0.88, 4.7, 6.1, 7.1], "bonds_at_the_saddle": "C–H 1.54 Å", "log10_prefactor": 13.8}, {"step": "W((CH3)3CN)2(N(CH3)2)2* → W((CH3)3CN)2(N(CH3)2)2(g)", "rev-vdW-DF2": [4.58, 4.58, -25.4, -16.9, -10.9], "r²SCAN+rVV10": [5.2, 5.2, -32.0, -22.3, -15.5], "optB88-vdW": [4.61, 4.61, -25.8, -17.2, -11.1], "RPBE": [0.61, 0.61, 13.0, 13.1, 13.1], "log10_prefactor": 23.4}], "H2*": [{"step": "H2* → 2 H*", "values": "as above"}, {"step": "H2* → H2(g)", "values": "as above"}], "(CH3)3CN*": [{"step": "(CH3)3CN* → CH3C(CH2)(CH3)N* + H*", "rev-vdW-DF2": [-0.32, 0.85, 5.2, 6.5, 7.4], "r²SCAN+rVV10": [-0.48, 0.87, 5.0, 6.4, 7.3], "optB88-vdW": [-0.18, 0.95, 4.1, 5.6, 6.7], "RPBE": [-0.12, 0.98, 3.8, 5.3, 6.4], "bonds_at_the_saddle": "C–H 1.56 Å", "log10_prefactor": 14.0}], "N(CH3)2*": [{"step": "N(CH3)2* → CH3NCH2* + H*", "values": "as above"}]}, "the_precursor_alone": {"about": "One dose and purge of the precursor on the clean face at 400 °C, in rev-vdW-DF2's simulation.", "gases_given_off_less_taken_up_per_nm2": {"H2(g)": 11, "W((CH3)3CN)2(N(CH3)2)2(g)": -0.76, "N2(g)": 0.04, "CH3C(CH2)CH3(g)": 0.0084}, "left_on_each_nm2": {"C2*": 4.5, "N*": 2.9, "C*": 0.061}, "one_of_its_routes": "W((CH3)3CN)2(N(CH3)2)2(g) → W(s) + 15 H2(g) + 6 C2* + 4 N*", "steps": [{"step": "W((CH3)3CN)2(N(CH3)2)2(g) → W((CH3)3CN)2(N(CH3)2)2*", "values": "as above"}, {"step": "W((CH3)3CN)2(N(CH3)2)2* → W((CH3)3CN)2(N(CH3)2)* + N(CH3)2*", "values": "as above"}, {"step": "W((CH3)3CN)2(N(CH3)2)* → W((CH3)3CN)2* + N(CH3)2*", "values": "as above"}, {"step": "W((CH3)3CN)2* → W(CH3C(CH2)(CH3)N)((CH3)3CN)* + H*", "values": "as above"}, {"step": "W(CH3C(CH2)(CH3)N)((CH3)3CN)* → W((CH3)3CN)* + CH3C(CH2)(CH3)N*", "values": "as above"}, {"step": "W((CH3)3CN)* → W(CH3C(CH2)(CH3)N)* + H*", "values": "as above"}, {"step": "W(CH3C(CH2)(CH3)N)* → W* + CH3C(CH2)(CH3)N*", "values": "as above"}, {"step": "CH3C(CH2)(CH3)N* → CH3C(CH3)N* + CH2*", "times": "2", "values": "as above"}, {"step": "CH3C(CH3)N* → CH3C(CH2)N* + H*", "times": "2", "values": "as above"}, {"step": "CH3C(CH2)N* → CH3C(CH)N* + H*", "times": "2", "values": "as above"}, {"step": "CH3C(CH)N* → CH3CN* + CH*", "times": "2", "values": "as above"}, {"step": "N(CH3)2* → CH3NCH2* + H*", "times": "2", "values": "as above"}, {"step": "CH3NCH2* → CH3NCH* + H*", "times": "2", "values": "as above"}, {"step": "CH3NCH* → CH3N* + CH*", "times": "2", "values": "as above"}, {"step": "CH3CN* → CH2CN* + H*", "times": "2", "values": "as above"}, {"step": "CH2CN* → CHCN* + H*", "times": "2", "values": "as above"}, {"step": "CHCN* → CN* + CH*", "times": "2", "values": "as above"}, {"step": "CH3N* → CH2N* + H*", "times": "2", "values": "as above"}, {"step": "CH2N* → HCN* + H*", "times": "2", "values": "as above"}, {"step": "HCN* → CH* + N*", "times": "2", "rev-vdW-DF2": [-0.8, 0.97, 3.3, 5.0, 6.3], "r²SCAN+rVV10": [-0.92, 1.04, 2.6, 4.5, 5.8], "optB88-vdW": [-0.84, 0.92, 3.9, 5.5, 6.7], "RPBE": [-0.83, 0.98, 3.2, 5.0, 6.2], "bonds_at_the_saddle": "C–N 2.00 Å", "log10_prefactor": 13.6}, {"step": "CN* → C* + N*", "times": "2", "values": "as above"}, {"step": "CH2* → CH* + H*", "times": "2", "values": "as above"}, {"step": "CH* → C* + H*", "times": "10", "values": "as above"}, {"step": "2 C* → C2*", "times": "6", "values": "as above"}, {"step": "2 H* → H2*", "times": "15", "values": "as above"}, {"step": "H2* → H2(g)", "times": "15", "values": "as above"}, {"step": "W* → W(s)", "values": "as above"}]}, "by_thermodynamics": {"about": "Each reactant's most favourable overall reaction by itself or with the film, whatever its rate, among the calculated solids and this network's gases, by rev-vdW-DF2's free energy at 300 °C.", "W((CH3)3CN)2(N(CH3)2)2": {"reaction": "19 W(s) + W((CH3)3CN)2(N(CH3)2)2(g) → 4 W2N(s) + 12 WC(s) + 15 H2(g)", "electronic energy, and free energy at 200, 300 and 400 °C with each gas at 1 bar, in eV": {"rev-vdW-DF2": [-3.32, -14.01, -15.5, -17.01], "r²SCAN+rVV10": [-1.7, -12.39, -13.88, -15.39], "optB88-vdW": [-2.78, -13.46, -14.96, -16.47], "RPBE": [2.72, -7.97, -9.46, -10.97]}, "agreement": "The functionals agree on the sign at 300 °C, where they differ by up to 6.04 eV, or 45% of its mean size."}, "H2": "none"}, "decomposition_in_the_gas": {"method": "Single points in Gaussian bases in our DFT code, on PBE0-D3(BJ) structures, for the single steps that a search with the learned potential OrbMol-v2 found likeliest. Saddles have transition-state theory's rates, and bonds that break without one a ceiling, from rejoining at every collision. The rates are for 10 Pa of the vapour in 100 Pa of N2, and are forward ones alone, so less is lost where the products rejoin. Surfaces, chains and routes of several steps aren't counted, and can be far faster. Against 5 measured rates of silanes' and aluminium alkyls' eliminations at high pressure, the rates were off by a mean factor of 18.1 in ωB97M-V, 19.8 in PBE0-D3(BJ) and 86.0 in r²SCAN-D4. As free-energy barriers, in ωB97M-V, 8 differences between them of over 0.2 eV (0.68 on average) were 29% off, and 100% had the right sign. So ωB97M-V missed our pass mark (tenfold, with differences under 50% off and 85% right in sign). No transition metal's rate was checked, nor the slowing at low pressure. These rates aren't in the simulation.", "W((CH3)3CN)2(N(CH3)2)2": {"fastest_at_400_°C": "W((CH3)3CN)2(N(CH3)2)2 → W((CH3)3CN)2(CH3NCH2) + HN(CH3)2", "log10 of the calculated channels' forward rate per second at 200, 300 and 400 °C": {"ωB97M-V": [-10.3, -5.3, -1.9], "PBE0-D3(BJ)": [-10.3, -5.1, -1.4], "r²SCAN-D4": [-8.5, -3.5, -0.1], "ωB97M(2)": [-10.2, -5.3, -1.8]}}, "H2": {"fastest_at_400_°C": "H2 → 2 H", "log10 of a ceiling on the calculated channels' forward rate per second at 200, 300 and 400 °C": {"ωB97M-V": [-39.8, -31.6, -25.8], "PBE0-D3(BJ)": [-38.0, -30.1, -24.5], "r²SCAN-D4": [-39.4, -31.3, -25.6], "ωB97M(2)": [-39.8, -31.6, -25.8], "CCSD(T)": [-40.2, -31.9, -26.1]}}}}, "simulated_growth": {"about": "Simulated every 25 °C. Growth is the metal's atoms a nm² in the last cycle, and counts from 0.15. It's unlimited, as in chemical vapour deposition, if it's over 30 or if a dose of the precursor by itself still deposits over a quarter as much after 200 to 1,900 s of it, on the shared steps, which lack any traps or routes that this cycle's add. That deposit may then still be changing, by tenfold or more. What one reactant deposits otherwise is named at about that share, and etching is a net loss of the metal. Such rates assume an endless supply of gas. Self-limited growth needn't be saturated, since the cycle may clear the residues that stop a reactant by itself. A window is where growth is self-limited, the metal's share of the deposit is within 9 at.% of the film's, the precursor doesn't go on depositing with its residues, and no foreign solid is named. One is named only if it's favoured at the end of every dose (in unlimited growth, of the precursor's), among the elements and the incomplete set of compounds, nearly all binary, that were calculated. The face also has to hold over one atom a nm² of each of its foreign elements, even if only in whole ligands, so a solid may be favoured within a window too. Of several, the one that gains most for each of its atoms is named, though another may be more stable. All four functionals put every checked deposition from a halide, a carbonyl or RuO4 too far uphill, by about half of its enthalpy's mean size, so a lack of growth, or etching, may be false even where they agree.", "doubt": "The precursor's carbon has no sink in the model's main runs, so any that stays shuts the face, and limits the growth by assumption. A lack of deposition by the precursor alone, or a window's upper end, is therefore no sign that it's stable. In the other limit, if its carbon can also become graphite with no barrier, which may be too easy, the precursor alone first goes on depositing at 450 °C in rev-vdW-DF2. Only bare C atoms and chains become graphite, so any other fragments can jam the face, and delay that by over 100 K.", "rev-vdW-DF2": {"outcomes": {"50 to 75 °C": "no growth of W, with solid WC favoured", "100 °C": "no growth of W, with solid C favoured", "125 to 650 °C": "no growth of W, with solid WC favoured"}, "°C": [100, 150, 200, 250, 300, 350, 400], "W in a cycle": [0, 0, 0, 0, 0, 0, 0], "W from the precursor alone, with no sink for its carbon": [0, 0, 0, 0, 0, 0, 0], "W from the precursor alone, if its residues can form solids, and its carbon graphite, with no barrier": [0, 0, 0, 0, 0, 0, 0.022], "C left in broken ligands by its first dose": [12, 12, 11, 10, 10, 9.5, 9.0], "at_400_°C_where_the_cycles_give_no_growth": {"left_on_each_nm2": {"C2*": 5.7, "N*": 1.4, "C*": 0.11}, "most_limiting_step": "The face is still slowly filling with C, of which the doses remove less than they bring."}}, "r²SCAN+rVV10": {"outcomes": {"50 to 650 °C": "no growth of W, with solid WC favoured"}, "°C": [100, 150, 200, 250, 300, 350, 400], "W in a cycle": [0, 0, 0, 0, 0, 0, 0], "W from the precursor alone, with no sink for its carbon": [0, 0, 0, 0, 0, 0, 0], "W from the precursor alone, if its residues can form solids, and its carbon graphite, with no barrier": [0, 0, 0, 0, 0, 0, 0], "C left in broken ligands by its first dose": [11, 12, 11, 10, 10, 9.8, 9.5], "at_400_°C_where_the_cycles_give_no_growth": {"left_on_each_nm2": {"C2*": 4.9, "N*": 2.4}, "most_limiting_step": "The face is still slowly filling with C, of which the doses remove less than they bring."}}, "optB88-vdW": {"outcomes": {"50 to 75 °C": "no growth of W, with solid WC favoured", "100 to 125 °C": "no growth of W, with solid C favoured", "150 to 650 °C": "no growth of W, with solid WC favoured"}, "°C": [100, 150, 200, 250, 300, 350, 400], "W in a cycle": [0, 0, 0, 0, 0, 0, 0], "W from the precursor alone, with no sink for its carbon": [0, 0, 0, 0, 0, 0, 0], "W from the precursor alone, if its residues can form solids, and its carbon graphite, with no barrier": [0, 0, 0, 0, 0, 0, 0.022], "C left in broken ligands by its first dose": [9.0, 12, 11, 10, 9.8, 9.5, 8.8], "at_400_°C_where_the_cycles_give_no_growth": {"left_on_each_nm2": {"C2*": 5.6, "N*": 1.5, "C*": 0.16}, "most_limiting_step": "The face is still slowly filling with C, of which the doses remove less than they bring."}}, "RPBE": {"outcomes": {"50 °C": "no growth of W, with solid WC favoured", "75 to 650 °C": "no growth of W"}, "°C": [100, 150, 200, 250, 300, 350, 400], "W in a cycle": [0, 0, 0, 0, 0, 0, 0], "W from the precursor alone, with no sink for its carbon": [0, 0, 0, 0, 0, 0, 0], "W from the precursor alone, if its residues can form solids, and its carbon graphite, with no barrier": [0, 0, 0, 0, 0, 0, 0], "C left in broken ligands by its first dose": [1.1, 0.96, 1.1, 2.8, 2.0, 1.3, 0.81], "at_400_°C_where_the_cycles_give_no_growth": {"left_on_each_nm2": {"C2*": 2.2, "N*": 1.6, "C*": 0.22}, "most_limiting_step": "The face is still slowly filling with C and N, of which the doses remove less than they bring."}}, "rev-vdW-DF2, if every adsorbate crowds every other": {"50 to 650 °C": "no growth of W, with solid WC favoured"}}, "one_simulated_cycle": {"about": "Cycle 100 of rev-vdW-DF2's simulation at 400 °C, on each nm². Only the largest amounts are given.", "doses": [{"dose": "W((CH3)3CN)2(N(CH3)2)2", "gases_given_off_less_taken_up": {"H2(g)": 0.02}, "left_after_its_purge": {"C2*": 5.7, "N*": 1.4, "C*": 0.1}}, {"dose": "H2", "gases_given_off_less_taken_up": {}, "left_after_its_purge": {"C2*": 5.7, "N*": 1.4, "C*": 0.11}}], "atoms_still_piling_up_in_each_cycle": {"C": 0.014}}, "simulated_window_up_to_400_°C": {"rev-vdW-DF2": "none", "r²SCAN+rVV10": "none", "optB88-vdW": "none", "RPBE": "none", "agreement": "No functional has one.", "rev-vdW-DF2, if every adsorbate crowds every other": "none"}}